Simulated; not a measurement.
{"formula": "Ac(OH)Br2", "space_group": "P2_1/m", "property": "spin–orbit splittings at the band edges", "method": {"name": "r²SCAN with spin–orbit coupling", "program": "dft", "known_error": "In our tests on 11 semiconductors with no atom heavier than tellurium, r²SCAN's split-off energies were typically 5% under the measured ones (in Carrier and Wei, arXiv:cond-mat/0403409), while its gaps are usually too narrow, and its spin splittings have had only one test against measurement (Sakano et al., arXiv:1205.3005)."}, "notes": ["The bands, and so the gap, were made self-consistent with spin–orbit coupling, with no atom moved.", "The crystal has an inversion, which with time reversal keeps every level twofold, so no band's spins are split.", "Coordinates of k are in the reciprocal axes of the conventional cell.", "The remaining notes are on the crystal's structure and ground state.", "The gap in r²SCAN+rVV10 is typically 20 to 30% too narrow, by our tests.", "With spin–orbit coupling a gap in r²SCAN+rVV10 is usually too narrow, so it needn't be nearer the real one than the gap without."], "caution": "Some of these results are doubtful; see the notes after them.", "structure": {"cell": {"a": 6.148, "b": 4.242, "c": 8.877, "beta": 106.39}, "sites": [["Ac", "2e", 0.318, 0.25, 0.2294], ["O", "2e", 0.8406, 0.25, 0.7254], ["H", "2e", -0.0331, 0.25, 0.6801], ["Br", "2e", 0.2941, 0.25, 0.5887], ["Br", "2e", 0.7555, 0.25, 0.066]], "relaxed_in": "r²SCAN+rVV10", "starting_structure": "a calculated one from the Alexandria database"}, "values": {"r²SCAN_gap_without_the_coupling_eV": 4.63, "r²SCAN_gap_with_the_coupling_eV": 4.47, "valence_top_at": "Γ", "conduction_bottom_at": "zone-boundary point k = (0.5, 0, −0.5)", "valence_spin_splitting_meV": 0, "valence_spin_splitting_coefficient_α_eV_Å": 0, "conduction_spin_splitting_meV": 0, "conduction_spin_splitting_coefficient_α_eV_Å": 0}, "ground_state": {"method": "r²SCAN+rVV10", "program": "dft", "energy_above_hull_meV_per_atom": 35, "magnetic_order": "none"}, "notes_on_the_results": {"notes": ["Without the coupling, the valence edge at Γ has three levels within 211 meV. With it, the second pair of levels there lies 123 meV lower than the first, and the third 605 meV lower. The closest fit to one threefold level has a split-off energy of 518 meV. That doesn't count as a value, since without the coupling another level lies only 272 meV beyond them, and may be among those pairs.", "Without the coupling, the conduction edge isn't a threefold level that lies clear of the other bands, so it gets no split-off energy.", "The remaining notes are on the crystal's structure and ground state.", "The crystal's relaxation moved far from the starting structure.", "The crystal's strongest bonds, judged by their lengths, formed layers before its relaxation, and now form a three-dimensional network."]}, "run_times": {"this_property": ["r²SCAN single point, 2 runs (10 atoms): 13 s (50 k-points) and 40 s (168 k-points) on 4 vCPUs (Intel Xeon).", "r²SCAN single point with band energies (10 atoms, 50 k-points, bands at 109 k-points): 10 s on 16 vCPUs (Intel Xeon).", "r²SCAN single point with band energies, 2 runs (10 atoms, 50 k-points): 12 s (bands at 34 k-points) and 13 s (bands at 28 k-points) on 4 vCPUs (AMD EPYC).", "r²SCAN+SOC single point with band energies (10 atoms, 50 k-points, with a search for the band edges over many further k-points): 85 s on 16 vCPUs (AMD EPYC).", "Together these used 31 vCPU-minutes."]}}